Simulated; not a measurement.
{"formula": "KTbTe4", "space_group": "P4/nbm", "property": "band gap", "method": {"name": "HSE06, without phonons or spin–orbit coupling, but for the values that name the coupling", "program": "our DFT code", "known_error": "In our tests on six semiconductors with 4f electrons in the core, HSE06's gap was narrower than the measured one, mostly an edge of absorption, by 0.35 eV on average and by up to 0.6."}, "notes": ["HSE06's band edges were sought on its k-mesh, at points where the ground state's bands lie at or near their edges, and where its own levels pointed to a narrower gap. So a place that symmetry doesn't fix is usually taken from those bands, and is only rough.", "Real 4f levels can lie within the gap, and absorb light below it.", "Coordinates of k are in the reciprocal axes of the conventional cell.", "The remaining notes are on the crystal's structure and ground state.", "Tb is calculated as trivalent, with its 4f electrons held in the core, so their moment and levels are left out. Its PAW file is pslibrary's, regenerated with an added f projector that was set by agreement with VASP.", "The ground state's values with spin–orbit coupling are our DFT code's without it, plus the changes that VASP finds in r²SCAN, since our DFT code can't add it with our PAW files that hold 4f electrons in the core."], "values": {"band_gap_eV": 0.66, "gap_type": "indirect", "valence_top_at": "Γ", "conduction_bottom_at": "near k = (0.27, 0.27, 0)", "least_direct_gap_eV": 1.6, "least_direct_gap_at": "Γ", "band_gap_with_spin_orbit_eV": 0.61, "least_direct_gap_with_spin_orbit_eV": 1.53}, "structure": {"origin_choice": 2, "cell": {"a": 6.83, "c": 8.621}, "sites": [["K", "2a", 0.25, 0.25, 0], ["Tb", "2b", 0.25, 0.25, 0.5], ["Te", "8m", 0.1051, 0.8949, 0.2869]], "relaxed_in": "r²SCAN+rVV10", "starting_structure": "a calculated one, made by putting other elements into a structure from the Materials Project or the Crystallography Open Database and relaxing it with the learned potential PET-OMat"}, "ground_state": {"method": "r²SCAN+rVV10", "program": "our DFT code", "energy_above_hull_meV_per_atom": 0, "band_gap_eV": 0.33, "band_gap_with_spin_orbit_eV": 0.28, "magnetic_order_without_4f_moments": "none"}, "notes_on_the_results": {"notes": ["The gap with spin–orbit coupling is HSE06's, less the 0.05 eV that the coupling takes from the gap in VASP's r²SCAN on this structure. That is only an estimate. The least direct gap with it is estimated in the same way. The coupling can't be added in our DFT code, since our PAW files with 4f electrons in the core are only scalar-relativistic."]}, "run_times": {"this_property": ["Our DFT code, HSE06 single point with band energies (12 atoms, 54 k-points, bands at 7 k-points): 7.7 min on 16 vCPUs (Intel Xeon)."]}}